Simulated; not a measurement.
{"material": "amorphous Si₃N₄ on InGaAs₂", "family": "amorphous insulators on silicon, germanium and other cubic channels", "design": {"channel": "InGaAs2", "host": "Si", "guest": "Si", "share": 0.4, "nitrogen": 1}, "what": "one periodic stack of amorphous Si₃N₄ and InGaAs₂(001), with two interfaces", "formula": "Ga24In24As40N116Si81", "method": "A stack is periodic, with two abrupt interfaces on InGaAs₂(001), and has no native oxide, interlayer, hydrogen or fixed charge. Both of the channel's faces end in Ga and In. The insulator has just enough extra anions to take the electrons of the faces' cut bonds. The channel is an unstrained, ordered cell of eight atoms, and not a random alloy. The insulator was melted and quenched between the faces by the learned potential PET-MAD, with every mass set to 25 u, under restraints that keep the channel whole, its back bonds free of anions, the anions apart and the film unpolarised. Then r²SCAN relaxed it for up to about eight steps at one k-point, with the channel's inner planes held, and lined up the two sides by the potentials at their atoms. The insulator's edges are medians over 4 cells of the glass alone, which PET-MAD quenched and r²SCAN relaxed. They are from PBE0 with 1/ε∞ of exact exchange, in one snapshot of PET-MAD's zero-point and 300 K vibrations. The channel's edges are HSE06's at r²SCAN's lattice, with the valence edge raised as spin–orbit coupling raises r²SCAN's. The code is our DFT code, but for the channel's lattice and spin–orbit shift and the glass's ε∞, which are VASP's.", "check_against_measurements": {"summary": "This method failed its check, against internal photoemission from one group on 12 channels and photoemission from seven groups on silicon. Between channels, a change in the insulator's conduction edge over the channel's valence edge was 0.68 eV off (root mean square), where 0.5 was allowed and predicting no change gives 0.70. A change of insulator was 0.69 eV off for electrons, against 0.64, and 0.87 for holes, against 0.92. Without silica, both were about twice as far off as predicting no change. Against internal photoemission, the conduction edges of insulators other than silica lay 0.5 eV too low on silicon, on average, and 0.5 eV too high on germanium. Barriers for holes were 0.7 eV too high on average, and Al₂O₃'s and HfO₂'s on silicon 0.9 to 2.3 eV too high. Nine of the alloy channels weren't compared, SiGe among them. The channel's gap, which the barrier for electrons subtracts, is unchecked, as are the density, the permittivity and the bonds.", "properties": {}}, "caveats": ["The potential feels no long-range field, and it sets where the ions near the interface end up, and so the interface's dipole. Melting eight pairs again in r²SCAN moved their mean barriers by up to 0.7 eV, and the standard errors leave that out.", "A stack has a gap if r²SCAN gives it over 0.3 eV at its one k-point. The others are averaged in, and the mean is unsound if they are the majority.", "By our own rule, a cell is partly crystallised if its cations' strongest Bragg peak is over half a perfect crystal's. Glassy ones have 0.15 to 0.4 of it, and some lie between.", "The hybrid's gaps of these glasses can miss those of real films by about 2 eV either way. Silica's is 9.9 eV against a measured 8.9 (Afanas'ev and Stesmans, 2000)."], "this_stack": {"electron_barrier_ev": 2.944, "hole_barrier_ev": 1.19, "r2scan_gap_at_one_k_point_ev": 0.709}, "mean_of_all_stacks": {"electron_barrier_ev": null, "hole_barrier_ev": null, "percent_with_a_gap": 40.0}, "partly_crystallised": false, "strongest_bragg_peak_of_the_cations": 0.153, "mean_atom_of_the_channel_faces": {"bonds_to_insulator_anions": 1.812, "bonds_to_insulator_cations": 0.312, "bonds_along_the_face": 0.0, "share_with_under_four_bonds": 0.375}, "largest_force_left_ev_angstrom": 0.118, "quench_ps": 13.8, "structure_from_learned_potential": {"lattice_angstrom": [[11.782, 0.0, 0.0], [0.0, 11.782, 0.0], [0.0, 0.0, 33.72]], "sites_fractional": [["Ga", 0.0465, 0.0231, 0.4273], ["In", 0.2163, 0.2409, 0.4436], ["Ga", 0.0096, 0.5251, 0.4515], ["In", 0.3211, 0.8118, 0.4476], ["Ga", 0.5299, 0.0404, 0.4177], ["In", 0.6978, 0.1909, 0.4311], ["Ga", 0.5027, 0.534, 0.4658], ["In", 0.7307, 0.7758, 0.4315], ["As", 0.1039, 0.3863, 0.3995], ["As", 0.375, 0.1536, 0.3899], ["As", 0.1356, 0.8655, 0.3932], ["As", 0.4015, 0.639, 0.4028], ["As", 0.6108, 0.3772, 0.3974], ["As", 0.8921, 0.1306, 0.3957], ["As", 0.6132, 0.8836, 0.3802], ["As", 0.8947, 0.6437, 0.3984], ["Ga", 0.0026, 0.2585, 0.3507], ["In", 0.2553, 0.0061, 0.3495], ["Ga", 0.0053, 0.7539, 0.35], ["In", 0.2545, 0.5043, 0.3555], ["Ga", 0.5063, 0.2652, 0.349], ["In", 0.7655, 0.0118, 0.3468], ["Ga", 0.4967, 0.7431, 0.3475], ["In", 0.7544, 0.501, 0.355], ["As", 0.1151, 0.125, 0.3057], ["As", 0.385, 0.375, 0.3057], ["As", 0.1151, 0.625, 0.3057], ["As", 0.385, 0.875, 0.3057], ["As", 0.6151, 0.125, 0.3057], ["As", 0.885, 0.375, 0.3057], ["As", 0.6151, 0.625, 0.3057], ["As", 0.885, 0.875, 0.3057], ["Ga", 0.0, 0.0, 0.262], ["In", 0.25, 0.25, 0.262], ["Ga", 0.0, 0.5, 0.262], ["In", 0.25, 0.75, 0.262], ["Ga", 0.5, 0.0, 0.262], ["In", 0.75, 0.25, 0.262], ["Ga", 0.5, 0.5, 0.262], ["In", 0.75, 0.75, 0.262], ["As", 0.1151, 0.375, 0.2184], ["As", 0.385, 0.125, 0.2184], ["As", 0.1151, 0.875, 0.2184], ["As", 0.385, 0.625, 0.2184], ["As", 0.6151, 0.375, 0.2184], ["As", 0.885, 0.125, 0.2184], ["As", 0.6151, 0.875, 0.2184], ["As", 0.885, 0.625, 0.2184], ["Ga", 0.0, 0.25, 0.1747], ["In", 0.25, 0.0, 0.1747], ["Ga", 0.0, 0.75, 0.1747], ["In", 0.25, 0.5, 0.1747], ["Ga", 0.5, 0.25, 0.1747], ["In", 0.75, 0.0, 0.1747], ["Ga", 0.5, 0.75, 0.1747], ["In", 0.75, 0.5, 0.1747], ["As", 0.1151, 0.125, 0.131], ["As", 0.385, 0.375, 0.131], ["As", 0.1151, 0.625, 0.131], ["As", 0.385, 0.875, 0.131], ["As", 0.6151, 0.125, 0.131], ["As", 0.885, 0.375, 0.131], ["As", 0.6151, 0.625, 0.131], ["As", 0.885, 0.875, 0.131], ["Ga", 0.9985, 0.9914, 0.0857], ["In", 0.255, 0.247, 0.0905], ["Ga", 0.9928, 0.5082, 0.0887], ["In", 0.2538, 0.7496, 0.0879], ["Ga", 0.5066, 0.9981, 0.0867], ["In", 0.7568, 0.2409, 0.0871], ["Ga", 0.5087, 0.4901, 0.0891], ["In", 0.7549, 0.7543, 0.085], ["As", 0.1066, 0.3686, 0.0534], ["As", 0.3993, 0.1393, 0.0474], ["As", 0.1224, 0.872, 0.0428], ["As", 0.3987, 0.621, 0.0499], ["As", 0.6315, 0.3732, 0.0444], ["As", 0.8624, 0.0951, 0.0405], ["As", 0.6207, 0.8807, 0.0403], ["As", 0.8908, 0.6287, 0.0406], ["Ga", 0.0089, 0.217, 0.0178], ["In", 0.2562, 0.0189, 0.0084], ["Ga", 0.0394, 0.7209, 0.9976], ["In", 0.244, 0.4964, 0.0157], ["Ga", 0.5192, 0.2532, 0.9988], ["In", 0.7003, 0.01, 0.978], ["Ga", 0.5541, 0.6982, 0.0063], ["In", 0.7196, 0.5368, 0.9999], ["Si", 0.8633, 0.9596, 0.6424], ["N", 0.6243, 0.6311, 0.6112], ["N", 0.7894, 0.6582, 0.6916], ["Si", 0.6074, 0.9479, 0.7275], ["N", 0.1297, 0.8443, 0.813], ["N", 0.44, 0.5704, 0.7567], ["N", 0.2763, 0.3338, 0.4945], ["Si", 0.3854, 0.5999, 0.8027], ["N", 0.3974, 0.2424, 0.57], ["N", 0.4287, 0.1696, 0.9066], ["N", 0.3196, 0.7946, 0.633], ["N", 0.152, 0.9473, 0.6311], ["N", 0.118, 0.2827, 0.7031], ["Si", 0.9137, 0.4757, 0.5372], ["Si", 0.7896, 0.1875, 0.8406], ["Si", 0.2658, 0.1577, 0.7911], ["N", 0.9805, 0.2732, 0.963], ["Si", 0.8874, 0.2085, 0.6508], ["N", 0.9028, 0.3454, 0.6752], ["N", 0.8043, 0.0843, 0.6586], ["N", 0.942, 0.9831, 0.5982], ["N", 0.1114, 0.0036, 0.7099], ["Si", 0.1335, 0.1581, 0.8626], ["N", 0.5827, 0.7509, 0.8787], ["N", 0.1932, 0.599, 0.6213], ["N", 0.1369, 0.5484, 0.4874], ["N", 0.5706, 0.0041, 0.6815], ["N", 0.0275, 0.1622, 0.651], ["N", 0.6275, 0.4605, 0.4943], ["Si", 0.5308, 0.8872, 0.4941], ["N", 0.7518, 0.2693, 0.7452], ["Si", 0.5987, 0.9327, 0.5721], ["Si", 0.4587, 0.0522, 0.9339], ["N", 0.8398, 0.8436, 0.5403], ["Si", 0.0857, 0.8891, 0.6726], ["N", 0.5394, 0.8652, 0.6144], ["N", 0.548, 0.5682, 0.6817], ["Si", 0.8468, 0.7554, 0.6564], ["N", 0.0085, 0.4131, 0.9021], ["Si", 0.5228, 0.28, 0.5934], ["Si", 0.5619, 0.607, 0.8691], ["N", 0.6734, 0.5831, 0.7491], ["N", 0.8689, 0.6857, 0.6112], ["Si", 0.8497, 0.9872, 0.5577], ["Si", 0.6122, 0.879, 0.6577], ["N", 0.286, 0.7645, 0.9433], ["N", 0.1391, 0.609, 0.9818], ["Si", 0.1028, 0.2037, 0.9502], ["Si", 0.9141, 0.7683, 0.9104], ["Si", 0.7544, 0.3481, 0.5866], ["N", 0.0627, 0.0477, 0.8417], ["Si", 0.8032, 0.565, 0.7299], ["N", 0.941, 0.6293, 0.8958], ["Si", 0.8712, 0.3195, 0.7238], ["Si", 0.8119, 0.1319, 0.7538], ["Si", 0.1707, 0.2964, 0.7495], ["N", 0.3758, 0.0566, 0.6266], ["N", 0.3961, 0.893, 0.8325], ["Si", 0.6996, 0.4002, 0.8581], ["Si", 0.1366, 0.24, 0.6269], ["N", 0.6944, 0.5378, 0.8801], ["Si", 0.8041, 0.58, 0.9113], ["Si", 0.1532, 0.5079, 0.8045], ["N", 0.4722, 0.9309, 0.9051], ["Si", 0.5874, 0.5046, 0.636], ["N", 0.5749, 0.1673, 0.6229], ["Si", 0.2912, 0.6944, 0.5975], ["Si", 0.9036, 0.7243, 0.5605], ["Si", 0.5265, 0.8805, 0.8611], ["N", 0.7211, 0.015, 0.7529], ["N", 0.7787, 0.7151, 0.9298], ["Si", 0.4227, 0.3058, 0.7315], ["N", 0.3102, 0.267, 0.7611], ["Si", 0.5468, 0.734, 0.5894], ["Si", 0.7202, 0.7961, 0.5141], ["N", 0.8081, 0.5862, 0.5491], ["N", 0.8565, 0.3478, 0.5496], ["N", 0.4234, 0.6717, 0.5753], ["N", 0.5208, 0.5901, 0.821], ["N", 0.6239, 0.7962, 0.5524], ["Si", 0.5702, 0.5039, 0.7804], ["N", 0.7307, 0.2463, 0.4899], ["N", 0.9065, 0.4738, 0.7422], ["Si", 0.4153, 0.8469, 0.9437], ["N", 0.5157, 0.9843, 0.535], ["Si", 0.4152, 0.5475, 0.7078], ["Si", 0.0557, 0.1432, 0.7025], ["Si", 0.3097, 0.1648, 0.6006], ["N", 0.1236, 0.1731, 0.7738], ["Si", 0.8339, 0.2209, 0.522], ["N", 0.8093, 0.1035, 0.8788], ["N", 0.888, 0.4931, 0.4875], ["N", 0.1164, 0.6247, 0.7706], ["N", 0.4936, 0.3904, 0.6277], ["Si", 0.4175, 0.4438, 0.9313], ["Si", 0.3905, 0.9217, 0.7823], ["Si", 0.3141, 0.2331, 0.8872], ["N", 0.0477, 0.4939, 0.838], ["N", 0.5268, 0.9587, 0.77], ["N", 0.7163, 0.0157, 0.5821], ["N", 0.1282, 0.9637, 0.5464], ["Si", 0.1369, 0.4838, 0.5935], ["N", 0.7217, 0.6779, 0.4842], ["N", 0.1226, 0.0991, 0.4668], ["N", 0.0816, 0.5226, 0.6908], ["Si", 0.6476, 0.2972, 0.7808], ["N", 0.6274, 0.304, 0.884], ["N", 0.5327, 0.3572, 0.7583], ["Si", 0.2986, 0.9392, 0.6391], ["Si", 0.381, 0.6783, 0.526], ["N", 0.4432, 0.5451, 0.8931], ["N", 0.1722, 0.8741, 0.8819], ["N", 0.6285, 0.3165, 0.5616], ["N", 0.8749, 0.1383, 0.7997], ["N", 0.2035, 0.8804, 0.4868], ["Si", 0.2418, 0.9641, 0.7301], ["N", 0.9144, 0.8739, 0.8736], ["Si", 0.3897, 0.3299, 0.6601], ["N", 0.6711, 0.8908, 0.4807], ["Si", 0.927, 0.387, 0.9408], ["Si", 0.2562, 0.471, 0.506], ["Si", 0.1748, 0.6235, 0.6715], ["Si", 0.6379, 0.0279, 0.798], ["Si", 0.6372, 0.6654, 0.7062], ["N", 0.1356, 0.1425, 0.992], ["N", 0.3221, 0.3731, 0.897], ["Si", 0.2968, 0.7811, 0.6868], ["N", 0.5356, 0.7712, 0.9571], ["N", 0.1204, 0.4182, 0.7669], ["N", 0.6645, 0.4176, 0.8088], ["N", 0.0223, 0.5225, 0.5643], ["Si", 0.0556, 0.5448, 0.8859], ["N", 0.9456, 0.8621, 0.6687], ["N", 0.3118, 0.6368, 0.6923], ["N", 0.5052, 0.3495, 0.9532], ["N", 0.0339, 0.7285, 0.5377], ["Si", 0.7707, 0.9705, 0.8787], ["Si", 0.0524, 0.5221, 0.7408], ["N", 0.2272, 0.4932, 0.555], ["N", 0.2908, 0.7062, 0.817], ["Si", 0.7595, 0.5912, 0.5985], ["N", 0.3142, 0.1061, 0.5126], ["N", 0.3236, 0.9263, 0.6896], ["Si", 0.9736, 0.3695, 0.8541], ["N", 0.8216, 0.476, 0.9488], ["N", 0.3768, 0.5527, 0.4998], ["N", 0.4963, 0.2251, 0.4991], ["Si", 0.7505, 0.5457, 0.4978], ["Si", 0.4891, 0.1072, 0.6596], ["Si", 0.3598, 0.2452, 0.5201], ["Si", 0.16, 0.817, 0.9264], ["N", 0.6, 0.8066, 0.7042], ["N", 0.1661, 0.1466, 0.5892], ["N", 0.0438, 0.2529, 0.8417], ["N", 0.279, 0.266, 0.6365], ["N", 0.2691, 0.1764, 0.842], ["Si", 0.1188, 0.6045, 0.5347], ["N", 0.4576, 0.9811, 0.4629], ["N", 0.2838, 0.8295, 0.752], ["N", 0.3676, 0.4129, 0.7003], ["Si", 0.4547, 0.0765, 0.5023], ["N", 0.4459, 0.7696, 0.495], ["Si", 0.2421, 0.6164, 0.9466], ["N", 0.7299, 0.4592, 0.6184], ["Si", 0.6504, 0.7892, 0.9237], ["N", 0.0283, 0.7996, 0.9447], ["N", 0.3789, 0.9727, 0.9669], ["N", 0.9269, 0.1742, 0.7248], ["N", 0.7524, 0.8623, 0.646], ["N", 0.6587, 0.1725, 0.8096], ["N", 0.6488, 0.9505, 0.8422], ["Si", 0.6153, 0.3133, 0.5093], ["N", 0.1788, 0.1844, 0.9094], ["N", 0.2385, 0.7174, 0.5463], ["Si", 0.0145, 0.1482, 0.8071], ["Si", 0.0483, 0.9073, 0.851], ["Si", 0.2598, 0.8307, 0.8416], ["N", 0.8855, 0.0967, 0.529], ["N", 0.0867, 0.3775, 0.6244], ["N", 0.7998, 0.2338, 0.6112], ["Si", 0.1892, 0.7473, 0.7813], ["Si", 0.5532, 0.2484, 0.9193], ["N", 0.304, 0.0333, 0.7698], ["N", 0.2897, 0.4954, 0.8229], ["N", 0.4475, 0.2179, 0.6896], ["Si", 0.3088, 0.5016, 0.8734], ["N", 0.3395, 0.5215, 0.9629], ["N", 0.1952, 0.5807, 0.8978], ["Si", 0.0885, 0.0154, 0.5917], ["Si", 0.0462, 0.388, 0.6728], ["N", 0.7134, 0.9218, 0.9227], ["N", 0.8324, 0.3331, 0.8508], ["Si", 0.1447, 0.8272, 0.5291], ["Si", 0.7126, 0.1206, 0.6181], ["N", 0.5754, 0.1335, 0.9577], ["Si", 0.194, 0.0215, 0.5022], ["N", 0.1466, 0.7635, 0.6869]]}, "structure_after_r2scan": {"lattice_angstrom": [[11.782, 0.0, 0.0], [0.0, 11.782, 0.0], [0.0, 0.0, 33.72]], "sites_fractional": [["Ga", 0.0349, 0.0071, 0.4262], ["In", 0.197, 0.2247, 0.444], ["Ga", 0.9994, 0.5078, 0.4499], ["In", 0.2997, 0.784, 0.4455], ["Ga", 0.4872, 0.0037, 0.411], ["In", 0.7423, 0.2521, 0.4274], ["Ga", 0.5074, 0.5594, 0.4747], ["In", 0.7197, 0.7563, 0.4299], ["As", 0.0998, 0.3769, 0.3979], ["As", 0.3688, 0.1541, 0.3899], ["As", 0.1282, 0.8574, 0.3909], ["As", 0.3998, 0.6285, 0.4008], ["As", 0.5999, 0.3841, 0.3944], ["As", 0.8924, 0.1265, 0.3926], ["As", 0.6115, 0.874, 0.3781], ["As", 0.8903, 0.6373, 0.3984], ["Ga", 0.0034, 0.256, 0.3486], ["In", 0.2497, 0.0014, 0.3489], ["Ga", 0.9995, 0.7492, 0.3488], ["In", 0.2531, 0.5021, 0.3555], ["Ga", 0.5069, 0.2583, 0.3474], ["In", 0.7598, 0.0087, 0.3464], ["Ga", 0.4861, 0.7366, 0.3464], ["In", 0.7524, 0.5004, 0.3533], ["As", 0.1151, 0.125, 0.3057], ["As", 0.385, 0.375, 0.3057], ["As", 0.1151, 0.625, 0.3057], ["As", 0.385, 0.875, 0.3057], ["As", 0.6151, 0.125, 0.3057], ["As", 0.885, 0.375, 0.3057], ["As", 0.6151, 0.625, 0.3057], ["As", 0.885, 0.875, 0.3057], ["Ga", 0.0, 0.0, 0.262], ["In", 0.25, 0.25, 0.262], ["Ga", 0.0, 0.5, 0.262], ["In", 0.25, 0.75, 0.262], ["Ga", 0.5, 0.0, 0.262], ["In", 0.75, 0.25, 0.262], ["Ga", 0.5, 0.5, 0.262], ["In", 0.75, 0.75, 0.262], ["As", 0.1151, 0.375, 0.2184], ["As", 0.385, 0.125, 0.2184], ["As", 0.1151, 0.875, 0.2184], ["As", 0.385, 0.625, 0.2184], ["As", 0.6151, 0.375, 0.2184], ["As", 0.885, 0.125, 0.2184], ["As", 0.6151, 0.875, 0.2184], ["As", 0.885, 0.625, 0.2184], ["Ga", 0.0, 0.25, 0.1747], ["In", 0.25, 0.0, 0.1747], ["Ga", 0.0, 0.75, 0.1747], ["In", 0.25, 0.5, 0.1747], ["Ga", 0.5, 0.25, 0.1747], ["In", 0.75, 0.0, 0.1747], ["Ga", 0.5, 0.75, 0.1747], ["In", 0.75, 0.5, 0.1747], ["As", 0.1151, 0.125, 0.131], ["As", 0.385, 0.375, 0.131], ["As", 0.1151, 0.625, 0.131], ["As", 0.385, 0.875, 0.131], ["As", 0.6151, 0.125, 0.131], ["As", 0.885, 0.375, 0.131], ["As", 0.6151, 0.625, 0.131], ["As", 0.885, 0.875, 0.131], ["Ga", 0.9966, 0.9909, 0.0851], ["In", 0.2544, 0.2468, 0.0898], ["Ga", 0.995, 0.5034, 0.0891], ["In", 0.2482, 0.7533, 0.0883], ["Ga", 0.5043, 0.9998, 0.0875], ["In", 0.7551, 0.2422, 0.086], ["Ga", 0.5051, 0.495, 0.0894], ["In", 0.7516, 0.7532, 0.0861], ["As", 0.1003, 0.3607, 0.052], ["As", 0.3926, 0.1292, 0.0457], ["As", 0.1104, 0.8612, 0.0409], ["As", 0.3866, 0.6189, 0.0493], ["As", 0.6102, 0.3642, 0.0418], ["As", 0.8556, 0.0887, 0.0399], ["As", 0.6275, 0.8889, 0.0399], ["As", 0.8864, 0.6269, 0.0405], ["Ga", 0.0083, 0.2033, 0.0172], ["In", 0.2508, 0.0014, 0.0076], ["Ga", 0.0309, 0.7061, 0.9939], ["In", 0.2364, 0.4872, 0.0145], ["Ga", 0.5033, 0.2315, 0.9943], ["In", 0.6984, 0.9988, 0.9696], ["Ga", 0.511, 0.7425, 0.0116], ["In", 0.7549, 0.4857, 0.0039], ["Si", 0.843, 0.9319, 0.6392], ["N", 0.6062, 0.6049, 0.6086], ["N", 0.7701, 0.6308, 0.6889], ["Si", 0.5886, 0.9205, 0.7246], ["N", 0.11, 0.8146, 0.8094], ["N", 0.4232, 0.5437, 0.7539], ["N", 0.2607, 0.3127, 0.4939], ["Si", 0.3681, 0.5718, 0.7999], ["N", 0.3804, 0.2155, 0.5679], ["N", 0.4116, 0.142, 0.9039], ["N", 0.3011, 0.7698, 0.6321], ["N", 0.1324, 0.9199, 0.6287], ["N", 0.0967, 0.2562, 0.6997], ["Si", 0.8965, 0.4494, 0.5344], ["Si", 0.7685, 0.1602, 0.8384], ["Si", 0.2454, 0.1301, 0.788], ["N", 0.9705, 0.2468, 0.9611], ["Si", 0.8681, 0.181, 0.6477], ["N", 0.881, 0.3177, 0.672], ["N", 0.7854, 0.057, 0.6553], ["N", 0.9225, 0.9544, 0.5949], ["N", 0.0904, 0.9765, 0.7073], ["Si", 0.1154, 0.1292, 0.8594], ["N", 0.5643, 0.7219, 0.8778], ["N", 0.1721, 0.5754, 0.6192], ["N", 0.125, 0.5284, 0.4854], ["N", 0.552, 0.9775, 0.6789], ["N", 0.0082, 0.1347, 0.6477], ["N", 0.6109, 0.4341, 0.4925], ["Si", 0.5148, 0.8625, 0.4915], ["N", 0.7306, 0.2413, 0.7422], ["Si", 0.5792, 0.9069, 0.5697], ["Si", 0.4445, 0.0254, 0.9311], ["N", 0.82, 0.814, 0.5366], ["Si", 0.0658, 0.8625, 0.6703], ["N", 0.52, 0.8402, 0.6119], ["N", 0.5285, 0.5421, 0.6788], ["Si", 0.8272, 0.7284, 0.654], ["N", 0.9924, 0.3847, 0.8982], ["Si", 0.506, 0.2528, 0.5909], ["Si", 0.5439, 0.5782, 0.8669], ["N", 0.6544, 0.5552, 0.7462], ["N", 0.8502, 0.6588, 0.6083], ["Si", 0.8305, 0.959, 0.5546], ["Si", 0.5927, 0.8526, 0.6551], ["N", 0.2709, 0.7386, 0.9381], ["N", 0.1259, 0.5901, 0.9791], ["Si", 0.0935, 0.1787, 0.9483], ["Si", 0.8968, 0.7408, 0.9077], ["Si", 0.7365, 0.3211, 0.5837], ["N", 0.0445, 0.0192, 0.8382], ["Si", 0.7843, 0.5368, 0.7273], ["N", 0.9237, 0.6015, 0.8936], ["Si", 0.8499, 0.2921, 0.7207], ["Si", 0.792, 0.1051, 0.7512], ["Si", 0.1511, 0.2681, 0.7459], ["N", 0.3565, 0.0308, 0.624], ["N", 0.3796, 0.8617, 0.8296], ["Si", 0.6829, 0.3726, 0.855], ["Si", 0.1179, 0.2144, 0.6245], ["N", 0.677, 0.5093, 0.8779], ["Si", 0.787, 0.5516, 0.909], ["Si", 0.1352, 0.48, 0.8012], ["N", 0.4568, 0.9043, 0.9022], ["Si", 0.5696, 0.4781, 0.6335], ["N", 0.5563, 0.1396, 0.6201], ["Si", 0.2718, 0.6712, 0.5968], ["Si", 0.8859, 0.6986, 0.5584], ["Si", 0.5103, 0.8511, 0.8584], ["N", 0.7023, 0.9865, 0.7501], ["N", 0.7618, 0.6856, 0.9285], ["Si", 0.4036, 0.2795, 0.7286], ["N", 0.2904, 0.2368, 0.7571], ["Si", 0.5277, 0.7086, 0.5879], ["Si", 0.6984, 0.7664, 0.5124], ["N", 0.7903, 0.5606, 0.5459], ["N", 0.8376, 0.3218, 0.5459], ["N", 0.4038, 0.6475, 0.5743], ["N", 0.5033, 0.5631, 0.8185], ["N", 0.6031, 0.7696, 0.5501], ["Si", 0.5521, 0.4768, 0.7777], ["N", 0.7127, 0.2198, 0.4867], ["N", 0.8867, 0.4436, 0.7391], ["Si", 0.3981, 0.8208, 0.94], ["N", 0.4981, 0.958, 0.5316], ["Si", 0.3962, 0.5217, 0.7051], ["Si", 0.0348, 0.116, 0.6997], ["Si", 0.291, 0.1393, 0.5985], ["N", 0.1031, 0.1454, 0.7703], ["Si", 0.8144, 0.1926, 0.5202], ["N", 0.7896, 0.0732, 0.8761], ["N", 0.8716, 0.4705, 0.4839], ["N", 0.0967, 0.596, 0.7672], ["N", 0.4766, 0.3641, 0.6248], ["Si", 0.399, 0.4171, 0.9283], ["Si", 0.3723, 0.8935, 0.7796], ["Si", 0.2962, 0.2036, 0.8842], ["N", 0.0293, 0.4671, 0.8347], ["N", 0.5073, 0.9323, 0.7667], ["N", 0.6976, 0.9886, 0.5787], ["N", 0.1099, 0.9405, 0.5441], ["Si", 0.1185, 0.4594, 0.5916], ["N", 0.6832, 0.6446, 0.481], ["N", 0.1064, 0.0816, 0.4663], ["N", 0.0607, 0.4961, 0.6881], ["Si", 0.6276, 0.2698, 0.7781], ["N", 0.6146, 0.2717, 0.88], ["N", 0.5122, 0.3301, 0.756], ["Si", 0.2792, 0.9135, 0.6372], ["Si", 0.3598, 0.6584, 0.5257], ["N", 0.4245, 0.5163, 0.8898], ["N", 0.1543, 0.8471, 0.8779], ["N", 0.6116, 0.2863, 0.5585], ["N", 0.8547, 0.111, 0.7971], ["N", 0.1857, 0.8573, 0.4847], ["Si", 0.2204, 0.9381, 0.7279], ["N", 0.8953, 0.8446, 0.87], ["Si", 0.3716, 0.3047, 0.6573], ["N", 0.6544, 0.8611, 0.4781], ["Si", 0.9157, 0.3559, 0.9372], ["Si", 0.2449, 0.4512, 0.5046], ["Si", 0.155, 0.5981, 0.6698], ["Si", 0.6196, 0.9992, 0.795], ["Si", 0.618, 0.6379, 0.7037], ["N", 0.1354, 0.13, 0.991], ["N", 0.3049, 0.3436, 0.8943], ["Si", 0.277, 0.7567, 0.6873], ["N", 0.5197, 0.746, 0.9566], ["N", 0.1024, 0.3899, 0.7637], ["N", 0.6464, 0.3904, 0.806], ["N", 0.0054, 0.495, 0.5609], ["Si", 0.0381, 0.5173, 0.8824], ["N", 0.9262, 0.835, 0.6654], ["N", 0.2918, 0.6105, 0.6902], ["N", 0.4913, 0.3255, 0.9492], ["N", 0.0169, 0.7038, 0.5361], ["Si", 0.7554, 0.9388, 0.8744], ["Si", 0.0322, 0.4927, 0.738], ["N", 0.2106, 0.4733, 0.5533], ["N", 0.2719, 0.6781, 0.8129], ["Si", 0.7411, 0.5649, 0.5957], ["N", 0.2979, 0.082, 0.5095], ["N", 0.3027, 0.9034, 0.6876], ["Si", 0.9564, 0.3416, 0.8504], ["N", 0.8108, 0.4455, 0.946], ["N", 0.362, 0.5358, 0.4981], ["N", 0.4783, 0.1993, 0.4964], ["Si", 0.7328, 0.517, 0.4959], ["Si", 0.4702, 0.0805, 0.6569], ["Si", 0.3432, 0.2208, 0.5185], ["Si", 0.1441, 0.7941, 0.9228], ["N", 0.5806, 0.7798, 0.7017], ["N", 0.1477, 0.1208, 0.5869], ["N", 0.0264, 0.2248, 0.8386], ["N", 0.2602, 0.2427, 0.6334], ["N", 0.251, 0.1487, 0.8389], ["Si", 0.1027, 0.5808, 0.533], ["N", 0.4421, 0.9565, 0.4602], ["N", 0.2638, 0.8003, 0.7479], ["N", 0.3495, 0.387, 0.6975], ["Si", 0.4381, 0.053, 0.4996], ["N", 0.4344, 0.7398, 0.4923], ["Si", 0.2263, 0.5904, 0.9426], ["N", 0.7113, 0.4329, 0.6149], ["Si", 0.6342, 0.7612, 0.9223], ["N", 0.0119, 0.7775, 0.941], ["N", 0.3663, 0.9459, 0.9648], ["N", 0.9055, 0.1476, 0.7215], ["N", 0.7323, 0.8342, 0.6434], ["N", 0.6385, 0.1438, 0.8065], ["N", 0.6324, 0.9186, 0.8385], ["Si", 0.5959, 0.288, 0.5065], ["N", 0.1619, 0.1528, 0.9063], ["N", 0.2218, 0.6993, 0.5451], ["Si", 0.9943, 0.1207, 0.8042], ["Si", 0.0304, 0.8789, 0.8472], ["Si", 0.2417, 0.8012, 0.8381], ["N", 0.8656, 0.0678, 0.5251], ["N", 0.0671, 0.3515, 0.6215], ["N", 0.7819, 0.2065, 0.6077], ["Si", 0.1692, 0.7179, 0.7778], ["Si", 0.5361, 0.2228, 0.9152], ["N", 0.2818, 0.0028, 0.7685], ["N", 0.2719, 0.4674, 0.8196], ["N", 0.4286, 0.192, 0.6865], ["Si", 0.2903, 0.4716, 0.8701], ["N", 0.3222, 0.4952, 0.9601], ["N", 0.1775, 0.5519, 0.8946], ["Si", 0.0689, 0.9899, 0.5899], ["Si", 0.024, 0.3619, 0.6699], ["N", 0.6983, 0.8925, 0.919], ["N", 0.8154, 0.3054, 0.8478], ["Si", 0.126, 0.8042, 0.5274], ["Si", 0.6938, 0.0937, 0.615], ["N", 0.5609, 0.1101, 0.9535], ["Si", 0.1768, 0.999, 0.5009], ["N", 0.1267, 0.7374, 0.6852]]}, "definitions": "The barrier for holes is the channel's valence edge less the insulator's, and that for electrons is the insulator's conduction edge less the channel's. By our own rule, the glass's valence edge passes over one filled level for every 20 anions, which in oxides usually puts it 0.2 to 0.7 eV under the highest, and with nitrogen can put it further. Its conduction edge passes over up to as many empty levels that are spread over fewer than ten atoms.", "notes_on_the_results": {"why_null": "Most of this design's stacks have no gap, so charge can cross their interfaces and pin the line-up. The mean barriers are left null, as are those of each stack with no gap."}, "run_times": ["r²SCAN and HSE06 on the channel's crystal in our DFT code (8 atoms): 279 s on 16 vCPUs (AMD EPYC).", "melt, quench and vibrations of the glass with PET-MAD, 6 runs (133 atoms): 1,193 to 2,616 s each on 4 vCPUs (AMD EPYC, Intel Xeon).", "r²SCAN relaxation of the glass in our DFT code, 4 runs (133 atoms): 79 to 290 s each on 16 vCPUs (AMD EPYC, Intel Xeon).", "levels of the glass in our DFT code, once with HSE06 and twice with dielectric-dependent PBE0, 4 runs (133 atoms): 159 to 554 s each on 16 vCPUs (AMD EPYC).", "r²SCAN relaxation of the glass in our DFT code, with no result, 2 runs: 426 to 489 s each on 16 vCPUs (AMD EPYC, Intel Xeon).", "melt and quench of the insulator on the channel with PET-MAD, 10 runs (285 atoms): 1,355 to 1,627 s each on 16 vCPUs (AMD EPYC).", "r²SCAN relaxation of the stack in our DFT code, 10 runs (285 atoms): 301 to 610 s each on 16 vCPUs (AMD EPYC, Intel Xeon)."]}